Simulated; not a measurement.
{"formula": "C30H44S4", "space_group": "P-1", "property": "electric field gradients and quadrupole couplings", "method": {"name": "r²SCAN+rVV10", "program": "dft", "known_error": "In our tests on 74 crystals, 83 quadrupole couplings of various elements lay typically 10% from the measured ones, and within 25% four times in five, though small ones can be far off."}, "notes": ["The gradients are for atoms at rest. Vzz is the tensor's principal value of largest size. A coupling is the size of eQVzz/h, for the isotope's tabulated quadrupole moment Q (Stone, IAEA, INDC(NDS)-0833, 2021). A site's number counts its element's sites in the structure's order.", "Our tests had no ²H. Where water or a CH₃, NH₃ or NH₄ group turns, a measured coupling is an average, and can be far smaller.", "The remaining notes are on the crystal's structure and ground state.", "In a crystal of molecules, the gap in r²SCAN+rVV10 was typically 35 to 45% narrower than by G₀W₀ in our tests."], "caution": "Some of these results are doubtful; see the notes after them.", "structure": {"cell": {"a": 8.284, "b": 8.941, "c": 10.487, "alpha": 112.02, "beta": 92.75, "gamma": 107.45}, "sites": [["C", "2i", 0.0249, 0.2903, 0.1048], ["C", "2i", 0.0369, 0.8423, 0.8546], ["C", "2i", 0.0501, 0.7419, 0.392], ["C", "2i", 0.0645, 0.0996, 0.2274], ["C", "2i", 0.1387, 0.3706, 0.6455], ["C", "2i", 0.1609, 0.6898, 0.4757], ["C", "2i", 0.2175, 0.921, 0.902], ["C", "2i", 0.2475, 0.3222, 0.7339], ["C", "2i", 0.2554, 0.2041, 0.2711], ["C", "2i", 0.2896, 0.8487, 0.9761], ["C", "2i", 0.3501, 0.8016, 0.5146], ["C", "2i", 0.3542, 0.1423, 0.3552], ["C", "2i", 0.4345, 0.4406, 0.778], ["C", "2i", 0.4557, 0.749, 0.6017], ["C", "2i", 0.4692, 0.9322, 0.0204], ["H", "2i", 0.0079, 0.1015, 0.3204], ["H", "2i", 0.0463, 0.9641, 0.1651], ["H", "2i", 0.0625, 0.8768, 0.4511], ["H", "2i", 0.0993, 0.7366, 0.2956], ["H", "2i", 0.111, 0.6927, 0.5714], ["H", "2i", 0.1565, 0.3745, 0.1244], ["H", "2i", 0.15, 0.5053, 0.7019], ["H", "2i", 0.1482, 0.5553, 0.4152], ["H", "2i", 0.1902, 0.3632, 0.5497], ["H", "2i", 0.1914, 0.3243, 0.827], ["H", "2i", 0.2401, 0.1889, 0.6752], ["H", "2i", 0.2726, 0.3393, 0.3333], ["H", "2i", 0.2984, 0.1449, 0.4484], ["H", "2i", 0.3116, 0.2005, 0.178], ["H", "2i", 0.3392, 0.0076, 0.2934], ["H", "2i", 0.3627, 0.9365, 0.5729], ["H", "2i", 0.4008, 0.7539, 0.6958], ["H", "2i", 0.4025, 0.7954, 0.4192], ["H", "2i", 0.4438, 0.5734, 0.839], ["H", "2i", 0.4422, 0.6137, 0.5432], ["H", "2i", 0.4938, 0.438, 0.6867], ["H", "2i", 0.4889, 0.5952, 0.158], ["S", "2i", 0.1328, 0.6816, 0.9895], ["S", "2i", 0.3694, 0.0937, 0.8878]], "relaxed_in": "r²SCAN+rVV10", "starting_structure": "a measured one from the Crystallography Open Database"}, "values": {"sites": {"C1": {"Vzz_1e21_V_per_m2": -1.96, "asymmetry": 0.93}, "C2": {"Vzz_1e21_V_per_m2": 1.96, "asymmetry": 0.33}, "C3": {"Vzz_1e21_V_per_m2": -0.24, "asymmetry": 0.55}, "C4": {"Vzz_1e21_V_per_m2": 0.87, "asymmetry": 0.35}, "C5": {"Vzz_1e21_V_per_m2": -0.36, "asymmetry": 0.17}, "C6": {"Vzz_1e21_V_per_m2": -0.28, "asymmetry": 0.08}, "C7": {"Vzz_1e21_V_per_m2": -1.78, "asymmetry": 0.87}, "C8": {"Vzz_1e21_V_per_m2": -0.32, "asymmetry": 0.91}, "C9": {"Vzz_1e21_V_per_m2": 0.48, "asymmetry": 0.89}, "C10": {"Vzz_1e21_V_per_m2": -1.29, "asymmetry": 0.84}, "C11": {"Vzz_1e21_V_per_m2": -0.31, "asymmetry": 0.15}, "C12": {"Vzz_1e21_V_per_m2": -0.35, "asymmetry": 0.79}, "C13": {"Vzz_1e21_V_per_m2": 0.32, "asymmetry": 0.42}, "C14": {"Vzz_1e21_V_per_m2": -0.3, "asymmetry": 0.39}, "C15": {"Vzz_1e21_V_per_m2": 1.31, "asymmetry": 0.87}, "H1": {"Vzz_1e21_V_per_m2": 2.68, "asymmetry": 0.04, "isotope": "2H", "quadrupole_coupling_size_MHz": 0.185, "highest_NQR_line_MHz": 0.141}, "H2": {"Vzz_1e21_V_per_m2": 2.67, "asymmetry": 0.03, "isotope": "2H", "quadrupole_coupling_size_MHz": 0.185, "highest_NQR_line_MHz": 0.14}, "H3": {"Vzz_1e21_V_per_m2": 2.7, "asymmetry": 0.02, "isotope": "2H", "quadrupole_coupling_size_MHz": 0.187, "highest_NQR_line_MHz": 0.141}, "H4": {"Vzz_1e21_V_per_m2": 2.7, "asymmetry": 0.02, "isotope": "2H", "quadrupole_coupling_size_MHz": 0.187, "highest_NQR_line_MHz": 0.141}, "H5": {"Vzz_1e21_V_per_m2": 2.7, "asymmetry": 0.02, "isotope": "2H", "quadrupole_coupling_size_MHz": 0.187, "highest_NQR_line_MHz": 0.141}, "H6": {"Vzz_1e21_V_per_m2": 2.97, "asymmetry": 0.1, "isotope": "2H", "quadrupole_coupling_size_MHz": 0.205, "highest_NQR_line_MHz": 0.159}, "H7": {"Vzz_1e21_V_per_m2": 2.71, "asymmetry": 0.03, "isotope": "2H", "quadrupole_coupling_size_MHz": 0.188, "highest_NQR_line_MHz": 0.142}, "H8": {"Vzz_1e21_V_per_m2": 2.71, "asymmetry": 0.03, "isotope": "2H", "quadrupole_coupling_size_MHz": 0.187, "highest_NQR_line_MHz": 0.142}, "H9": {"Vzz_1e21_V_per_m2": 2.73, "asymmetry": 0.02, "isotope": "2H", "quadrupole_coupling_size_MHz": 0.189, "highest_NQR_line_MHz": 0.143}, "H10": {"Vzz_1e21_V_per_m2": 2.72, "asymmetry": 0.02, "isotope": "2H", "quadrupole_coupling_size_MHz": 0.188, "highest_NQR_line_MHz": 0.142}, "H11": {"Vzz_1e21_V_per_m2": 2.72, "asymmetry": 0.02, "isotope": "2H", "quadrupole_coupling_size_MHz": 0.188, "highest_NQR_line_MHz": 0.142}, "H12": {"Vzz_1e21_V_per_m2": 2.71, "asymmetry": 0.02, "isotope": "2H", "quadrupole_coupling_size_MHz": 0.187, "highest_NQR_line_MHz": 0.142}, "H13": {"Vzz_1e21_V_per_m2": 2.72, "asymmetry": 0.02, "isotope": "2H", "quadrupole_coupling_size_MHz": 0.188, "highest_NQR_line_MHz": 0.142}, "H14": {"Vzz_1e21_V_per_m2": 2.71, "asymmetry": 0.02, "isotope": "2H", "quadrupole_coupling_size_MHz": 0.187, "highest_NQR_line_MHz": 0.142}, "H15": {"Vzz_1e21_V_per_m2": 2.72, "asymmetry": 0.02, "isotope": "2H", "quadrupole_coupling_size_MHz": 0.188, "highest_NQR_line_MHz": 0.142}, "H16": {"Vzz_1e21_V_per_m2": 2.72, "asymmetry": 0.02, "isotope": "2H", "quadrupole_coupling_size_MHz": 0.188, "highest_NQR_line_MHz": 0.142}, "H17": {"Vzz_1e21_V_per_m2": 2.7, "asymmetry": 0.03, "isotope": "2H", "quadrupole_coupling_size_MHz": 0.187, "highest_NQR_line_MHz": 0.141}, "H18": {"Vzz_1e21_V_per_m2": 2.71, "asymmetry": 0.02, "isotope": "2H", "quadrupole_coupling_size_MHz": 0.187, "highest_NQR_line_MHz": 0.142}, "H19": {"Vzz_1e21_V_per_m2": 2.8, "asymmetry": 0.02, "isotope": "2H", "quadrupole_coupling_size_MHz": 0.194, "highest_NQR_line_MHz": 0.146}, "H20": {"Vzz_1e21_V_per_m2": 2.71, "asymmetry": 0.03, "isotope": "2H", "quadrupole_coupling_size_MHz": 0.187, "highest_NQR_line_MHz": 0.142}, "H21": {"Vzz_1e21_V_per_m2": 2.81, "asymmetry": 0.02, "isotope": "2H", "quadrupole_coupling_size_MHz": 0.194, "highest_NQR_line_MHz": 0.147}, "H22": {"Vzz_1e21_V_per_m2": 2.82, "asymmetry": 0.02, "isotope": "2H", "quadrupole_coupling_size_MHz": 0.195, "highest_NQR_line_MHz": 0.147}, "S1": {"Vzz_1e21_V_per_m2": 18.1, "asymmetry": 0.79, "Vzz_axis": "at 40° to its shortest bond (to C)", "isotope": "33S", "quadrupole_coupling_size_MHz": 30.3, "highest_NQR_line_MHz": 16.7}, "S2": {"Vzz_1e21_V_per_m2": 18.9, "asymmetry": 0.92, "Vzz_axis": "at 43° to its shortest bond (to C)", "isotope": "33S", "quadrupole_coupling_size_MHz": 31.7, "highest_NQR_line_MHz": 17.9}}}, "ground_state": {"method": "r²SCAN+rVV10", "program": "dft", "energy_above_hull_meV_per_atom": 77, "magnetic_order": "none"}, "notes_on_the_results": {"notes": ["By Löwdin's projections, S1's p orbital along the axis of Vzz holds 0.96 electrons, and the two across it 1.52 each on average; S2's p orbital along the axis of Vzz holds 0.95 electrons, and the two across it 1.52 each on average. These counts move charge from anions to cations, so they compare only between sites with like neighbours, and to about 0.03 electron. In our tests such counts followed large changes of a gradient, but not always those of about 10%.", "Where the asymmetry is near 1, Vzz's sign and axis say little."]}, "run_times": {"this_property": ["r²SCAN+rVV10 single point with electric field gradients (78 atoms, 72 k-points): 25 s on 16 vCPUs (AMD EPYC).", "r²SCAN+rVV10 single point (78 atoms, 72 k-points): 57 s on 16 vCPUs (AMD EPYC).", "Together these used 22 vCPU-minutes."]}}